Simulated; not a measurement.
{"formula": "Na3Li2TcO6", "space_group": "C2/m", "property": "relaxed structure and formation energy", "method": {"name": "r²SCAN", "program": "dft", "known_error": "On oxides and halides in our tests, it missed measured formation enthalpies by 0.07 eV per atom and volumes by 1% on average. Its competing phases and elements may have used any of our builds. Put on one zero, their energies agreed within 0.13 meV per atom in nine of ten, but about one magnetic run in fifty ended in another state."}, "notes": ["A learned potential took the relaxation's first steps, and DFT finished it. No distortion of lower symmetry was looked for, except any that an order of spins or orbitals brings, so the crystal may be unstable against one.", "The hull is built from a list of measured and predicted phases of these elements, in the same method. Most of those were relaxed by a learned potential and then loosely by DFT, which in a few left the potential's cell as it was.", "In our tests the cohesive energies of 22 transition metals missed by 0.4 eV per atom on average, and a compound carries its elements' errors in proportion.", "The density takes Tc's mass number as 98.", "A label such as Na1 counts that element's sites, in the structure's order.", "The formation energy is relative to bcc Na, bcc Li, hcp Tc and O₂ molecules.", "Our list of phases has no other structure of this formula, so none was compared.", "Technetium has no stable isotope, so this crystal is radioactive.", "The gap in r²SCAN is typically 20 to 30% too narrow, by our tests."], "values": {"formation_energy_eV_per_atom": -1.829, "energy_above_hull_meV_per_atom": 12, "cohesive_energy_eV_per_atom": 4.3, "band_gap_eV": 1.74, "gap_is_direct": false, "least_direct_gap_eV": 1.83, "density_g_per_cm3": 3.73, "volume_Å3_per_atom": 10.28, "magnetic_order": "none", "dimensions_of_bonding": 3, "is_polar": false, "nearest_neighbours_Å": {"Tc–O": 1.88, "Li–O": 2.12, "Na–O": 2.26}, "neighbours": {"Na1": "6 O (4 at 2.26 and 2 at 2.47 Å) [NaO₆ octahedron, angles 73 to 107°]", "Na2": "6 O (2 at 2.27, 2 at 2.32 and 2 at 2.40 Å) [NaO₆ octahedron, angles 72 to 103°]", "Li": "6 O (2 at 2.12, 2 at 2.13 and 2 at 2.14 Å) [LiO₆ octahedron, angles 77 to 97°]", "Tc": "6 O (2 at 1.88 and 4 at 1.89 Å) [TcO₆ octahedron]", "O1": "1 Tc at 1.88 Å, 2 Li at 2.14 Å and 3 Na (2 at 2.32 and 1 at 2.47 Å)", "O2": "1 Tc at 1.89 Å, 2 Li at 2.12 and 2.13 Å and 3 Na (1 at 2.26, 1 at 2.27 and 1 at 2.40 Å)"}, "shortest_distances_of_other_pairs_Å": {"Na–Na": 2.92, "Li–Li": 3.02, "Li–Tc": 3.02, "Na–Li": 3.09, "Na–Tc": 3.14}, "lowest_mixture_of_other_formulas": [{"formula": "Na5TcO6", "space_group": "C2/m", "share_of_atoms": 0.6, "formation_energy_eV_per_atom": -1.744, "structure_is_by_analogy": true}, {"formula": "Li5TcO6", "space_group": "C2/m", "share_of_atoms": 0.4, "formation_energy_eV_per_atom": -1.986, "structure_is_by_analogy": true}], "energy_above_that_mixture_meV_per_atom": 12}, "structure": {"cell": {"a": 5.226, "b": 9.051, "c": 5.495, "beta": 108.38}, "sites": [["Na", "2a", 0, 0, 0], ["Na", "4g", 0, 0.3224, 0], ["Li", "4h", 0, 0.1669, 0.5], ["Tc", "2d", 0, 0.5, 0.5], ["O", "4i", 0.2738, 0, 0.7062], ["O", "8j", 0.218, 0.3511, 0.7048]], "relaxed_in": "r²SCAN", "before_relaxation": {"source": "a calculated one from the Alexandria database", "space_group": "C2/m", "cell": {"a": 5.32, "b": 9.209, "c": 5.591, "beta": 108.52}, "sites": [["Na", "2a", 0, 0, 0], ["Na", "4g", 0, 0.3234, 0], ["Li", "4h", 0, 0.167, 0.5], ["Tc", "2d", 0, 0.5, 0.5], ["O", "4i", 0.2734, 0, 0.705], ["O", "8j", 0.2177, 0.3511, 0.7053]]}}, "notes_on_the_results": {"notes": ["Through its 6 O, each Na shares edges with 6 Na, 4 Li and 2 Tc, and corners with 4 Li and 2 Tc. Through its 6 O, Li shares edges with 6 Na, 3 Li and 3 Tc, and corners with 6 Na. Through its 6 O, Tc shares edges with 6 Na and 6 Li, and corners with 6 Na.", "No moments survive from a start with parallel spins.", "The band gap is indirect, from a point near k = (0.33, 1, −0.12) to Γ. The least direct gap lies at the zone-boundary point k = (0.5, 0.5, −0.5). Here k is in the reciprocal axes of the conventional cell."]}, "run_times": {"relaxation_and_ground_state": ["The learned potential PET-MAD, first guess at the structure, which DFT may not use (12 atoms): 12 s on 4 vCPUs (Intel Xeon).", "r²SCAN single point, 2 runs (12 atoms): 15 s (90 k-points, spin-polarised) and 18 s (288 k-points) on 4 vCPUs (Intel Xeon).", "r²SCAN relaxation (12 atoms, 90 k-points, 6 steps): 16 s on 4 vCPUs (Intel Xeon).", "r²SCAN single point with band energies (12 atoms, 84 k-points, bands at 151 k-points): 8 s on 16 vCPUs (Intel Xeon).", "r²SCAN single point with band energies (12 atoms, 84 k-points, bands at 55 k-points): 15 s on 4 vCPUs (Intel Xeon).", "Together these used 7.2 vCPU-minutes."]}}